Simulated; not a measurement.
{"title": "First ligand exchange, on β-Si₃N₄(0001) with 6.0 NH₂ and 6.0 NH per nm²: Ir(acac)₃ binds at N–H and loses acac as Hacac", "sort": "first ligand exchange", "process": "Steps of this sort occur in a precursor's half-cycle of atomic layer deposition. These molecules and this surface are one of many combinations that were calculated for comparison, and need not be a working process.", "equation": "N–H* + Ir(acac)₃ → N–Ir(acac)₂* + Hacac", "notation": "A star marks what is bound to the surface. acac is acetylacetonato.", "surface": "β-Si₃N₄(0001) with 6.0 NH₂ and 6.0 NH per nm²", "molecules": ["Ir(acac)₃, tris(acetylacetonato)iridium", "Hacac, acetylacetone (enol)"], "series": [{"series": "on several surfaces: Ir(acac)₃ binds at X–H and loses acac as Hacac", "what_changes": "the surface", "here": "β-Si₃N₄(0001) with 6.0 NH₂ and 6.0 NH per nm²"}, {"series": "on β-Si₃N₄(0001) with 6.0 NH₂ and 6.0 NH per nm²: M(acac)₃ binds at N–H and loses acac as Hacac", "what_changes": "the central atom M", "here": "Ir"}], "method": {"slab": "The slab was cut from the bulk crystal, with five atomic planes. Its lowest layers are held at the bulk's places, and their cut bonds are capped with H. Its top was annealed with the learned potential PET-MAD-S 1.6, and r²SCAN+rVV10 then chose among several forms. The cell has r²SCAN+rVV10's own lattice constants. The crystal's own narrow channels run straight through the slab, to its held back. For this record DFT relaxed all but the 60 held atoms of the slab's 159 (Si₄₅N₆₉H₄₅), in a periodic cell of 13.16 by 13.16 Å at 120° (1.50 nm²) that is 27.5 Å high.", "dft": "Plane-wave PAW DFT in our DFT code, with a cutoff of 570 eV (around which the plane waves fade out), the Γ point alone, Gaussian smearing of 0.01 eV and a dipole correction. Each gas is one molecule in a box, at the same cutoff. Structures were converged on r²SCAN+rVV10's own forces, to 0.03 eV/Å unless a doubt says otherwise, by our optimiser, in which a learned potential only chooses the next point. Each energy is then a single point with a search for lower electronic states, magnetic ones included. The values in HSE06-D3(BJ), rev-vdW-DF2, RPBE and ωB97M-V are such single points on r²SCAN+rVV10's structures, and not those methods' own minima or saddles. RPBE has no dispersion term, so can put a state that dispersion binds, as it does a large adsorbed molecule, far too high.", "search": "Paths were searched with the potential PET-MAD (PET-MAD-S 1.6, learned from r²SCAN without spin), with D3(BJ) added. From 18 choices of reacting atoms it relaxed 216 poses with the bonds half made, tried to climb from 32 of them to saddles, and drove the bonds from 20 other starts, and found 16 paths, repeats included. The choices were of these sorts: at an NH₂ bonded to one Si, with that group's own hydrogen; at an NH bonded to two Si, with that group's own hydrogen; at an NH₂ bonded to one Si, with the proton of a neighbour, an NH bonded to two Si; at an NH bonded to two Si, with the proton of a neighbour, an NH₂ bonded to one Si; at an NH bonded to two Si, with that group's own hydrogen, from a start that also touches an NH₂ bonded to one Si; at an NH₂ bonded to one Si, with that group's own hydrogen, from a start that also touches an NH bonded to two Si; at an NH₂ bonded to one Si, with that group's own hydrogen, from a start that also touches an NH₂ bonded to one Si. A second learned potential made 192 further searches for saddles and relaxed 200 poses of the adsorbed gas. The path that is given began as the second potential's proposal. 3 of the lowest paths were then tried in DFT. Each saddle has a negative curvature in DFT, and was followed down on both sides. A lower path, or another reaction altogether, may exist. Any barrier between the gas and the path's start wasn't searched for in DFT.", "clusters": "A value “on a cluster” is the slab's in HSE06-D3(BJ), plus the named method's less HSE06-D3(BJ)'s on C15H26IrNO6Si, which is cut from each structure around the reacting atoms, with H on its 3 cut bonds. A gas is its own cluster. Those runs are our DFT code's, all-electron and scalar-relativistic, with the functionals in x2c-TZVPPall with added diffuse functions, and with no counterpoise correction. Whatever the cluster leaves out, such as most of a molecule's binding by dispersion, stays the hybrid's. As a test of the cut, the change from r²SCAN+rVV10 to HSE06-D3(BJ) in the barrier differs by 0.02 eV between cluster and slab, or 1% of that value.", "zero_point_terms": "They are harmonic, from the vibrations of 13 atoms at and around the reacting bonds, with all the others held. Each is for r²SCAN+rVV10's own states, and needn't suit a method whose value is between others. None is given for a value whose free molecule isn't wholly among those atoms.", "warnings": "The optimiser's points go through the program's interface for dynamics, which can warn of a trajectory's energy whenever the search jumps to an unrelated structure. A real change of electronic state at a given structure shows against its single point, and is then listed as a doubt."}, "known_errors": ["This sort of step missed our check against measurements. Against 4 measured apparent activation energies, of silanes with silica's OH and of water with Al–CH₃, with zero-point terms added, r²SCAN+rVV10 was off by 0.27 eV on average (31% of their mean size), and too low in 2. On the same structures the error was 0.26 eV (30%) in HSE06-D3(BJ), 0.28 eV (33%) in rev-vdW-DF2, 0.48 eV (56%) in RPBE. Of 5 differences over 0.3 eV between those cases, r²SCAN+rVV10 had the right sign in 3, and was off by 0.45 eV (55%) on average. One reference was measured in supercritical CO₂, and one is our slope through two measured rates. No barrier of a metal precursor, or on a nitride, was checked. As a rough test of energies, one molecule's ligand exchanges in r²SCAN+rVV10 released this share of a whole cycle's measured heat, which includes the film's condensation: 72% for Al₂O₃.", "In 97 random steps of this kind, searched with one potential, a second search with twice the tries found a path more than 0.1 eV lower, or one with no barrier, in 16, where barriers averaged 0.9 eV. Three slower ones hadn't ended, and neither search can find a mechanism that wasn't among its routes.", "On our structures, mostly of non-metals, VASP's single points repeated 133 of r²SCAN+rVV10's barriers to 0.008 eV on average (1% of their mean size), and 159 reaction energies to 0.012 eV (1%). A finer k-mesh moved such values by under 0.01 eV on average (under 1%), and by 0.17 eV at most.", "Energies are electronic ones, extrapolated to no smearing, with no zero-point, thermal or entropy terms and no spin–orbit coupling. They hold for this slab and coverage, and the slab's size wasn't varied for this case."], "doubts": ["Some of these results are doubtful; see the notes after them."], "reacting_bonds": {"site_and_mechanism": "at an NH₂ bonded to one Si, with that group's own hydrogen", "bonds_to_form": ["H137–O177", "Ir160–N134"], "bonds_to_break": ["N134–H137"], "bonds_free_to_break_or_stay": ["Ir160–O177", "Ir160–O181"]}, "outcome": "Two saddles were found on the path. The path's largest rise is from the adsorbed complex to the products apart.", "values": [{"quantity": "barrier", "definition": "The energy of saddle 1 less that of the adsorbed complex. It's the path's largest rise from a minimum to a later saddle. The path itself starts 0.05 eV above the latter, and no barrier between those two was calculated. In RPBE, another of the path's saddles or minima gives a larger value, which is the one given.", "eV": {"r²SCAN+rVV10": 1.84, "HSE06-D3(BJ)": 1.89, "rev-vdW-DF2": 1.86, "RPBE": 2.72, "ωB97M-V on a cluster": 1.81}, "agreement": "The slab's 3 methods with dispersion span 0.05 eV, or 3% of r²SCAN+rVV10's value.", "zero_point_term_to_add_eV": {"r²SCAN+rVV10": -0.03}}, {"quantity": "saddle's energy from the gas", "definition": "The energy of saddle 1 less that of the reactants apart. It's negative where the saddle lies below the gas's level. In RPBE, another of the path's saddles or minima gives a larger value, which is the one given.", "eV": {"r²SCAN+rVV10": 0.89, "HSE06-D3(BJ)": 0.85, "rev-vdW-DF2": 1.05, "RPBE": 3.03, "ωB97M-V on a cluster": 0.79}, "agreement": "The slab's 3 methods with dispersion agree on the sign, and span 0.20 eV, or 22% of r²SCAN+rVV10's value. RPBE, without dispersion, has the same sign as r²SCAN+rVV10."}, {"quantity": "reverse barrier, out of an earlier well", "definition": "The energy of saddle 1 less that of intermediate 1. It's the largest such rise on the way back from the path's end. In RPBE, another of the path's saddles or minima gives a larger value, which is the one given. Intermediate 1 comes before the step's own change is complete, and from the path's end back to it the largest rise is only 0.62 eV in r²SCAN+rVV10.", "eV": {"r²SCAN+rVV10": 1.46, "HSE06-D3(BJ)": 1.53, "rev-vdW-DF2": 1.37, "RPBE": 0.71, "ωB97M-V on a cluster": 1.56}, "agreement": "The slab's 3 methods with dispersion span 0.16 eV, or 11% of r²SCAN+rVV10's value.", "zero_point_term_to_add_eV": {"r²SCAN+rVV10": -0.05}}, {"quantity": "largest rise", "definition": "Each method's own largest rise from one state to a later one, between the reactants and the products, among the states that it calculated. In r²SCAN+rVV10 it's from the adsorbed complex to the products apart.", "eV": {"r²SCAN+rVV10": 1.96, "HSE06-D3(BJ)": 1.9, "rev-vdW-DF2": 1.86, "RPBE": 3.03, "ωB97M-V on a cluster": 2.0}, "agreement": "The slab's 3 methods with dispersion span 0.10 eV, or 5% of r²SCAN+rVV10's value."}, {"quantity": "adsorption energy", "definition": "The energy of the adsorbed complex less that of the reactants apart. It's negative where the gas binds, before it reacts. Only places near the reacting sites were searched.", "eV": {"r²SCAN+rVV10": -0.94, "HSE06-D3(BJ)": -1.04, "rev-vdW-DF2": -0.81, "RPBE": 0.32, "ωB97M-V on a cluster": -1.03}, "agreement": "The slab's 3 methods with dispersion agree on the sign, and span 0.23 eV, or 24% of r²SCAN+rVV10's value. RPBE, without dispersion, has the opposite sign to r²SCAN+rVV10."}, {"quantity": "reaction energy", "definition": "The energy of the products apart less that of the reactants apart. It's negative where the step releases energy. The surface after was relaxed from this path's end, and may not be in its lowest form.", "eV": {"r²SCAN+rVV10": 1.02, "HSE06-D3(BJ)": 0.86, "rev-vdW-DF2": 0.92, "RPBE": 1.65, "ωB97M-V on a cluster": 0.97}, "agreement": "The slab's 3 methods with dispersion agree on the sign, and span 0.16 eV, or 16% of r²SCAN+rVV10's value. RPBE, without dispersion, has the same sign as r²SCAN+rVV10."}, {"quantity": "reaction energy to the lowest product found", "definition": "The same equation's energy, to the lowest product of a separate search over sites and conformers, which a learned potential proposed and DFT relaxed. No path to that product was calculated. This case's series take this value. Its route or site, before it relaxed: at an NH₂ bonded to one Si, with that group's own hydrogen, from a start that also touches an NH bonded to two Si. In it N99 is bonded to H132, Si85 and Si72; N151 is bonded to H157, Si91 and Ir160; Ir160 is bonded to O163, O167, O191, O195, N151 and N133. It's the lower of the two in r²SCAN+rVV10, but in rev-vdW-DF2 and RPBE the product of the plain reaction energy lies lower.", "eV": {"r²SCAN+rVV10": 0.91, "HSE06-D3(BJ)": 0.74, "rev-vdW-DF2": 0.96, "RPBE": 1.93}, "agreement": "The slab's 3 methods with dispersion agree on the sign, and span 0.22 eV, or 24% of r²SCAN+rVV10's value. RPBE, without dispersion, has the same sign as r²SCAN+rVV10."}, {"quantity": "reaction energy before anything leaves", "definition": "The energy of the path's end less that of the reactants apart.", "eV": {"r²SCAN+rVV10": 0.1, "HSE06-D3(BJ)": 0.01, "rev-vdW-DF2": 0.22, "RPBE": 2.32, "ωB97M-V on a cluster": 0.03}, "agreement": "The slab's 3 methods with dispersion agree on the sign, and span 0.21 eV. RPBE, without dispersion, has the same sign as r²SCAN+rVV10."}, {"quantity": "desorption energy of what leaves", "definition": "The energy of the products apart less that of the path's end. It includes the surface's relaxation afterwards, and no barrier to it was searched for.", "eV": {"r²SCAN+rVV10": 0.91, "HSE06-D3(BJ)": 0.84, "rev-vdW-DF2": 0.7, "RPBE": -0.67, "ωB97M-V on a cluster": 0.94}, "agreement": "The slab's 3 methods with dispersion agree on the sign, and span 0.21 eV, or 23% of r²SCAN+rVV10's value. RPBE, without dispersion, has the opposite sign to r²SCAN+rVV10."}], "notes": ["No rate is given, since the barrier or the vibrations that were calculated don't support one."], "states": {"about": "All of these are r²SCAN+rVV10's, unless a key names another method. An atom's number is its place in the cell, and a bonded neighbour is any atom within about 1.3 times the sum of the covalent radii, which at a saddle can be a mere contact. Energies count from the surface before the step, with any arriving gas far away. An imaginary wavenumber is from DFT's curvature along a direction that the optimiser's model gave, so its size is a lower limit. Stiff vibrations are the harmonic ones above 1300 cm⁻¹, of the atoms around the reacting bonds alone. A slab's gap and edges are those of the whole thin slab at its k-points, surface states and underside included, so they aren't the material's own. Where a molecule has no bound empty level, its LUMO is a state of its box. The dipole is the whole cell's, and is positive where its positive end is on top.", "in_order": [{"state": "the surface before the step", "is": "a minimum", "lengths_Å": {"N134–H137": 1.01}, "stiff_vibrations_per_cm": [1535, 3525, 3624], "bonded_neighbours_Å": {"N134": "H140 1.01, H137 1.01, Si86 1.73", "H137": "N134 1.01"}, "bader_charges_e": {"N134": -1.57, "H137": 0.36}, "gap_eV": {"r²SCAN+rVV10": 3.73, "HSE06-D3(BJ)": 4.21}, "band_edges_from_the_vacuum_eV": {"r²SCAN+rVV10": {"highest_filled": -4.25, "lowest_empty": -0.52}, "HSE06-D3(BJ)": {"highest_filled": -4.84, "lowest_empty": -0.63}}, "dipole_e_Å": 0.76}, {"state": "the arriving gas", "is": "a molecule of IrC₁₅H₂₁O₆", "lengths_Å": {"Ir160–O177": 2.0, "Ir160–O181": 2.01}, "stiff_vibrations_per_cm": [1440, 1529], "bonded_neighbours_Å": {"Ir160": "O177 2.00, O191 2.00, O195 2.00, O167 2.00, O181 2.01, O163 2.01", "O177": "C176 1.28, Ir160 2.00", "O181": "C179 1.28, Ir160 2.01"}, "bader_charges_e": {"Ir160": 1.67, "O177": -1.14, "O181": -1.14}, "homo_lumo_gap_eV": {"r²SCAN+rVV10": 2.82, "HSE06-D3(BJ)": 3.86}}, {"state": "the adsorbed complex", "is": "a minimum off the path, the lowest that was found with the gas whole, which may lie at another site", "energy_eV": -0.94, "lengths_Å": {"Ir160–O177": 2.01, "Ir160–O181": 2.0, "H201–N152": 2.48, "H183–N143": 2.48}, "stiff_vibrations_per_cm": [1426, 1519, 1544, 3495, 3599], "bonded_neighbours_Å": {"N143": "H149 1.01, H147 1.01, Si89 1.73", "N152": "H158 1.01, H155 1.01, Si92 1.73", "Ir160": "O163 2.00, O181 2.00, O191 2.00, O167 2.01, O177 2.01, O195 2.01", "O177": "C176 1.28, Ir160 2.01", "O181": "C179 1.28, Ir160 2.00", "H183": "C175 1.09", "H201": "C194 1.09"}, "bader_charges_e": {"N143": -1.58, "N152": -1.58, "Ir160": 1.66, "O177": -1.14, "O181": -1.14, "H183": 0.07, "H201": 0.07, "sum over the atoms from the gas": -0.04}, "gap_eV": {"r²SCAN+rVV10": 2.43, "HSE06-D3(BJ)": 3.37}, "dipole_e_Å": 0.76}, {"state": "the path's start", "is": "a minimum", "energy_eV": -0.89, "lengths_Å": {"H137–O177": 2.51, "Ir160–N134": 4.63, "N134–H137": 1.01, "Ir160–O177": 2.01, "Ir160–O181": 2.0}}, {"state": "saddle 1", "is": "a saddle", "energy_eV": 0.89, "lengths_Å": {"H137–O177": 1.83, "Ir160–N134": 3.11, "N134–H137": 1.01, "Ir160–O177": 2.69, "Ir160–O181": 2.03}, "angles_deg": {"N134–H137–O177": 151, "Ir160–O177–H137": 79, "H137–N134–Ir160": 71, "O177–Ir160–N134": 56, "O181–Ir160–N134": 106}, "imaginary_wavenumber_per_cm": 70, "stiff_vibrations_per_cm": [1441, 1576, 1581, 3486, 3575], "bonded_neighbours_Å": {"N134": "H137 1.01, H140 1.01, Si86 1.73", "H137": "N134 1.01", "Ir160": "O163 1.95, O195 2.00, O191 2.02, O167 2.03, O181 2.03", "O177": "C176 1.25", "O181": "C179 1.28, Ir160 2.03"}, "bader_charges_e": {"N134": -1.59, "H137": 0.44, "Ir160": 1.59, "O177": -1.22, "O181": -1.16}, "gap_eV": {"r²SCAN+rVV10": 1.87, "HSE06-D3(BJ)": 2.94}, "dipole_e_Å": 1.02}, {"state": "intermediate 1", "is": "a minimum", "energy_eV": -0.56, "lengths_Å": {"H137–O177": 1.97, "Ir160–N134": 2.14, "N134–H137": 1.03, "Ir160–O177": 3.35, "Ir160–O181": 2.05}, "stiff_vibrations_per_cm": [1413, 1589, 1602, 3286, 3333], "bonded_neighbours_Å": {"N134": "H140 1.03, H137 1.03, Si86 1.81, Ir160 2.14", "H137": "N134 1.03", "Ir160": "O195 2.00, O163 2.01, O167 2.02, O191 2.03, O181 2.05, N134 2.14", "O177": "C176 1.24", "O181": "C179 1.29, Ir160 2.05"}, "bader_charges_e": {"N134": -1.47, "H137": 0.44, "Ir160": 1.57, "O177": -1.24, "O181": -1.17}, "gap_eV": {"r²SCAN+rVV10": 2.35, "HSE06-D3(BJ)": 3.32}, "dipole_e_Å": 0.89}, {"state": "saddle 2", "is": "a saddle", "energy_eV": 0.73, "lengths_Å": {"H137–O177": 1.0, "Ir160–N134": 2.05, "N134–H137": 2.59, "Ir160–O177": 3.47, "Ir160–O181": 2.15}, "angles_deg": {"N134–H137–O177": 136, "Ir160–O177–H137": 32, "H137–N134–Ir160": 69, "O177–Ir160–N134": 70, "O181–Ir160–N134": 84}, "imaginary_wavenumber_per_cm": 62, "stiff_vibrations_per_cm": [1360, 1450, 1499, 3077, 3427], "bonded_neighbours_Å": {"N134": "H140 1.02, Si86 1.73, Ir160 2.05", "H137": "O177 1.00", "Ir160": "O195 1.96, O191 2.02, O167 2.02, O163 2.06, O181 2.15, N134 2.05", "O177": "H137 1.00, C176 1.30", "O181": "C179 1.27, Ir160 2.15"}, "bader_charges_e": {"N134": -1.6, "H137": 0.66, "Ir160": 1.55, "O177": -1.19, "O181": -1.2}, "gap_eV": {"r²SCAN+rVV10": 0.91, "HSE06-D3(BJ)": 1.72}, "dipole_e_Å": 1.51}, {"state": "the path's end", "is": "a minimum", "energy_eV": 0.1, "lengths_Å": {"H137–O177": 0.99, "Ir160–N134": 2.03, "N134–H137": 4.09, "Ir160–O177": 4.13, "Ir160–O181": 2.04}, "stiff_vibrations_per_cm": [1350, 1472, 1499, 3183, 3469], "bonded_neighbours_Å": {"N134": "H140 1.02, Si86 1.72, Ir160 2.03", "H137": "O177 0.99", "Ir160": "O195 1.98, O191 2.01, O167 2.03, O181 2.04, O163 2.06, N134 2.03", "O177": "H137 0.99, C176 1.32", "O181": "C179 1.27, Ir160 2.04"}, "bader_charges_e": {"N134": -1.61, "H137": 0.65, "Ir160": 1.6, "O177": -1.19, "O181": -1.17}, "gap_eV": {"r²SCAN+rVV10": 1.16, "HSE06-D3(BJ)": 1.9}, "dipole_e_Å": 1.41}, {"state": "the surface after the step", "is": "a minimum", "lengths_Å": {"Ir160–N134": 1.88}, "stiff_vibrations_per_cm": [1301, 3277], "bonded_neighbours_Å": {"N134": "H140 1.03, Si86 1.76, Ir160 1.88", "Ir160": "N134 1.88, O167 2.01, O191 2.03, O163 2.04, O195 2.04"}, "bader_charges_e": {"N134": -1.49, "Ir160": 1.37}, "gap_eV": {"r²SCAN+rVV10": 2.11, "HSE06-D3(BJ)": 3.16}, "band_edges_from_the_vacuum_eV": {"r²SCAN+rVV10": {"highest_filled": -4.0, "lowest_empty": -1.89}, "HSE06-D3(BJ)": {"highest_filled": -4.55, "lowest_empty": -1.4}}, "dipole_e_Å": 0.96}, {"state": "the leaving gas", "is": "a molecule of C₅H₈O₂", "lengths_Å": {"H137–O177": 1.03}, "stiff_vibrations_per_cm": [1336, 1555, 1634, 2606], "bonded_neighbours_Å": {"H137": "O177 1.03", "O177": "H137 1.03, C176 1.31", "O181": "C179 1.25"}, "bader_charges_e": {"H137": 0.64, "O177": -1.2, "O181": -1.19}, "homo_lumo_gap_eV": {"r²SCAN+rVV10": 4.08, "HSE06-D3(BJ)": 4.96}}]}, "structures": {"about": "Positions in Å of the reacting groups and the atoms that hold them, with the vacuum along +z. The slab is periodic in its plane, so two bonded atoms may be printed a cell apart. The minima and saddles are r²SCAN+rVV10's.", "the path's start": "Si86 1.53 9.81 13.02; N134 2.07 8.97 14.42; H137 1.94 9.47 15.29; H140 1.73 8.02 14.54; Ir160 0.06 7.98 18.48; C161 -3.68 7.66 20.48; C162 -2.55 7.36 19.54; O163 -1.55 8.14 19.66; C164 -2.67 6.29 18.64; C165 -1.74 5.85 17.69; C166 -2.04 4.62 16.89; O167 -0.62 6.42 17.41; H168 -4.50 6.97 20.37; H169 -3.30 7.63 21.51; H170 -4.03 8.68 20.31; H171 -3.57 5.71 18.72; H172 -2.88 4.07 17.31; H173 -1.16 3.98 16.85; H174 -2.28 4.88 15.86; C175 3.95 7.63 16.74; C176 2.78 7.39 17.64; O177 1.71 8.02 17.32; C178 2.92 6.52 18.73; C179 1.98 6.20 19.71; C180 2.33 5.22 20.79; O181 0.80 6.67 19.80; H182 4.87 7.26 17.18; H183 3.80 7.12 15.78; H184 4.04 8.69 16.51; H185 3.89 6.06 18.84; H186 2.22 5.70 21.76; H187 3.34 4.83 20.69; H188 1.62 4.38 20.76; C189 1.46 11.60 20.22; C190 0.69 10.67 19.33; O191 0.89 9.43 19.58; C192 -0.17 11.19 18.36; C193 -0.94 10.48 17.42; C194 -1.95 11.22 16.60; O195 -0.89 9.22 17.21; H196 1.29 11.33 21.27; H197 1.18 12.64 20.06; H198 2.52 11.49 20.03; H199 -0.29 12.26 18.36; H200 -1.90 10.91 15.55; H201 -2.95 10.97 16.96; H202 -1.82 12.30 16.66", "saddle 1": "Si86 1.50 9.80 13.06; N134 1.81 8.98 14.55; H137 2.68 9.15 15.04; H140 1.59 8.00 14.55; Ir160 1.18 9.32 17.58; C161 -1.41 9.09 20.88; C162 -0.78 8.73 19.56; O163 0.21 9.49 19.26; C164 -1.28 7.68 18.81; C165 -0.79 7.21 17.58; C166 -1.53 6.07 16.94; O167 0.22 7.65 16.94; H168 -2.26 8.45 21.11; H169 -0.66 9.00 21.67; H170 -1.73 10.13 20.86; H171 -2.14 7.17 19.21; H172 -2.37 5.75 17.55; H173 -0.87 5.22 16.77; H174 -1.90 6.38 15.96; C175 5.65 10.81 17.11; C176 4.53 9.81 17.31; O177 3.59 9.81 16.49; C178 4.63 8.98 18.45; C179 3.64 8.12 18.93; C180 3.99 7.14 20.02; O181 2.42 8.05 18.57; H182 6.58 10.51 17.60; H183 5.82 11.00 16.06; H184 5.33 11.76 17.57; H185 5.57 8.98 18.98; H186 3.33 7.28 20.87; H187 5.03 7.23 20.34; H188 3.82 6.13 19.64; C189 2.30 13.24 18.80; C190 1.49 12.12 18.24; O191 2.08 10.99 18.26; C192 0.21 12.39 17.73; C193 -0.63 11.50 17.05; C194 -1.99 11.95 16.60; O195 -0.36 10.29 16.76; H196 2.89 12.89 19.65; H197 1.69 14.09 19.10; H198 3.01 13.58 18.03; H199 -0.15 13.40 17.84; H200 -2.23 11.50 15.63; H201 -2.74 11.61 17.32; H202 -2.05 13.03 16.51", "saddle 2": "Si86 1.49 9.80 13.11; N134 1.91 8.95 14.56; H137 3.98 9.19 16.10; H140 1.73 7.96 14.39; Ir160 1.35 9.22 16.51; C161 0.06 9.01 20.63; C162 0.20 8.70 19.16; O163 1.06 9.40 18.55; C164 -0.58 7.68 18.60; C165 -0.55 7.18 17.29; C166 -1.51 6.08 16.94; O167 0.23 7.54 16.34; H168 -0.73 8.44 21.10; H169 1.01 8.80 21.13; H170 -0.13 10.08 20.75; H171 -1.30 7.21 19.26; H172 -2.24 5.92 17.73; H173 -0.99 5.15 16.74; H174 -2.03 6.33 16.01; C175 6.41 10.65 17.58; C176 5.27 9.73 17.36; O177 4.74 9.83 16.17; C178 4.81 8.83 18.31; C179 3.72 7.99 18.04; C180 3.30 6.94 19.02; O181 3.09 8.04 16.93; H182 6.87 10.51 18.55; H183 7.15 10.51 16.79; H184 6.06 11.69 17.49; H185 5.32 8.77 19.26; H186 2.21 6.89 19.05; H187 3.70 7.11 20.02; H188 3.65 5.97 18.66; C189 2.70 13.08 17.70; C190 1.77 11.96 17.30; O191 2.37 10.93 16.83; C192 0.39 12.14 17.40; C193 -0.60 11.28 16.90; C194 -2.03 11.70 16.87; O195 -0.39 10.12 16.40; H196 3.51 12.68 18.31; H197 2.17 13.86 18.25; H198 3.14 13.51 16.80; H199 0.05 13.08 17.81; H200 -2.34 11.85 15.83; H201 -2.66 10.91 17.28; H202 -2.19 12.63 17.42", "the path's end": "Si86 1.54 9.80 13.10; N134 2.08 8.95 14.49; H137 4.92 10.77 16.80; H140 1.83 7.97 14.40; Ir160 2.15 9.30 16.50; C161 2.04 9.09 20.80; C162 1.97 8.68 19.36; O163 2.26 9.60 18.53; C164 1.61 7.37 19.04; C165 1.51 6.78 17.77; C166 1.14 5.32 17.69; O167 1.73 7.33 16.63; H168 1.68 8.32 21.48; H169 3.08 9.33 21.06; H170 1.46 10.01 20.95; H171 1.38 6.72 19.87; H172 1.14 4.85 18.68; H173 1.84 4.80 17.04; H174 0.14 5.22 17.26; C175 7.91 10.83 17.94; C176 6.59 10.29 17.52; O177 5.75 11.23 17.11; C178 6.28 8.95 17.51; C179 5.05 8.45 17.02; C180 4.75 6.99 17.05; O181 4.20 9.27 16.56; H182 8.52 10.06 18.41; H183 8.44 11.21 17.06; H184 7.77 11.67 18.62; H185 7.02 8.25 17.87; H186 4.25 6.70 16.13; H187 4.07 6.78 17.88; H188 5.66 6.41 17.18; C189 2.33 13.46 17.28; C190 1.77 12.09 17.06; O191 2.59 11.26 16.53; C192 0.43 11.82 17.37; C193 -0.29 10.65 17.10; C194 -1.77 10.65 17.25; O195 0.19 9.53 16.69; H196 3.22 13.39 17.91; H197 1.61 14.13 17.73; H198 2.66 13.88 16.32; H199 -0.14 12.65 17.76; H200 -2.23 10.77 16.26; H201 -2.11 9.69 17.65; H202 -2.11 11.47 17.89"}, "notes_on_the_results": {"doubts": ["The relaxation of the arriving gas ran out of steps, with a largest force of 0.04 eV/Å."]}, "run_times": ["search for the step's paths with the learned potential PET-MAD and D3(BJ) (202 atoms): 18,257 s on 16 vCPUs (AMD EPYC).", "first guesses at the step's saddles with the learned potential PET-MAD and D3(BJ), 2 runs (202 atoms): 833 to 1,166 s each on 16 vCPUs (AMD EPYC, Intel Xeon).", "searches for saddles and their ends with a learned potential, and not DFT, 3 runs (202 atoms): 68 to 904 s each on one shared H100.", "turning groups about their bonds, with no energies: 3 s on 4 vCPUs (AMD EPYC).", "relaxations with a learned potential, and not DFT, 2 runs (187 to 202 atoms): 58 to 71 s each on one shared H100.", "checks of the proposed structures with the learned potential PET-MAD and D3(BJ), 2 runs (202 atoms): 136 to 1,246 s each on 8 vCPUs (AMD EPYC).", "r²SCAN+rVV10 relaxation in our DFT code, with the learned potential PET-MAD choosing the steps, 10 runs (159 to 202 atoms): 82 to 945 s each on 16 vCPUs (AMD EPYC, AMD EPYC 9755, Intel Xeon).", "r²SCAN+rVV10 single point in our DFT code, with a search for lower electronic states, 15 runs (159 to 202 atoms): 88 to 600 s each on 16 vCPUs (AMD EPYC, AMD EPYC 9755, Intel Xeon).", "r²SCAN+rVV10 relaxation of a molecule in our DFT code, with the learned potential PET-MAD choosing the steps, 2 runs (43 atoms): 656 to 686 s each on 16 vCPUs (AMD EPYC, AMD EPYC 9R45).", "r²SCAN+rVV10 single point of a molecule in our DFT code, with a search for lower electronic states (43 atoms): 65 s on 16 vCPUs (AMD EPYC).", "r²SCAN+rVV10 search for saddles and their ends in our DFT code, with the learned potential PET-MAD choosing the steps, 3 runs (202 atoms): 2,604 to 4,030 s each on 16 vCPUs (AMD EPYC, AMD EPYC 9755).", "search for the lowest product with the learned potential PET-MAD and D3(BJ) (202 atoms): 1,189 s on 16 vCPUs (AMD EPYC).", "r²SCAN+rVV10 relaxation of a molecule in our DFT code, with the learned potential PET-MAD choosing the steps, 2 runs (15 atoms): 52 to 58 s each on 8 vCPUs (Intel Xeon).", "r²SCAN+rVV10 single point of a molecule in our DFT code, with a search for lower electronic states, 2 runs (15 atoms): 45 to 108 s each on 8 vCPUs (Intel Xeon).", "rev-vdW-DF2 single point in our DFT code, with a search for lower electronic states, 3 runs (159 to 202 atoms): 100 to 193 s each on 16 vCPUs (Intel Xeon).", "RPBE single point in our DFT code, with a search for lower electronic states, 3 runs (159 to 202 atoms): 37 to 64 s each on 16 vCPUs (AMD EPYC, Intel Xeon).", "HSE06-D3(BJ) single point in our DFT code, with a search for lower electronic states, 3 runs (159 to 202 atoms): 185 to 395 s each on 16 vCPUs (AMD EPYC, Intel Xeon).", "ωB97M-V single point in our DFT code, with a search for lower electronic states, 2 runs (187 to 202 atoms): 896 to 1,056 s each on 16 vCPUs (AMD EPYC).", "rev-vdW-DF2 single point of a molecule in our DFT code, with a search for lower electronic states (43 atoms): 114 s on 16 vCPUs (Intel Xeon).", "RPBE single point of a molecule in our DFT code, with a search for lower electronic states (43 atoms): 22 s on 16 vCPUs (AMD EPYC).", "HSE06-D3(BJ) single point of a molecule in our DFT code, with a search for lower electronic states (43 atoms): 166 s on 16 vCPUs (AMD EPYC).", "rev-vdW-DF2 single point of a molecule in our DFT code, with a search for lower electronic states (15 atoms): 34 s on 8 vCPUs (Intel Xeon).", "RPBE single point of a molecule in our DFT code, with a search for lower electronic states (15 atoms): 22 s on 8 vCPUs (Intel Xeon).", "HSE06-D3(BJ) single point of a molecule in our DFT code, with a search for lower electronic states (15 atoms): 57 s on 8 vCPUs (Intel Xeon).", "rev-vdW-DF2 single points on 5 structures in our DFT code, with a search for lower electronic states (202 atoms): 317 s on 16 vCPUs (AMD EPYC).", "RPBE single points on 5 structures in our DFT code, with a search for lower electronic states (202 atoms): 891 s on 16 vCPUs (Intel Xeon).", "HSE06-D3(BJ) single points on 5 structures in our DFT code, with a search for lower electronic states (202 atoms): 1,247 s on 16 vCPUs (AMD EPYC).", "r²SCAN+rVV10 force constants by finite differences in our DFT code, 8 runs (43 to 202 atoms): 240 to 2,495 s each on 16 vCPUs (AMD EPYC, AMD EPYC 9755, Intel Xeon).", "r²SCAN+rVV10 force constants by finite differences in our DFT code (15 atoms): 370 s on 8 vCPUs (Intel Xeon).", "single points of a molecule or a capped cluster in HSE06-D3(BJ), ωB97M-V, r²SCAN+rVV10, in a triple-zeta basis, in our DFT code, 2 runs (7 to 15 atoms): 7 to 13 s each on 8 vCPUs (Intel Xeon).", "single points of a molecule or a capped cluster in HSE06-D3(BJ), ωB97M-V, r²SCAN+rVV10, in a triple-zeta basis, in our DFT code, 7 runs (35 to 50 atoms): 48 to 214 s each on 16 vCPUs (AMD EPYC, AMD EPYC 9755, Intel Xeon)."]}